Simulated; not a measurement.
{"formula": "MgV2O6", "space_group": "C2/m", "property": "relaxed structure and formation energy", "method": {"name": "r²SCAN", "program": "dft", "known_error": "On oxides and halides in our tests, it missed measured formation enthalpies by 0.07 eV per atom and volumes by 1% on average. Its competing phases and elements may have used any of our builds. Put on one zero, their energies agreed within 0.13 meV per atom in nine of ten, but about one magnetic run in fifty ended in another state."}, "notes": ["A learned potential took the relaxation's first steps, and DFT finished it. No distortion of lower symmetry was looked for, except any that an order of spins or orbitals brings, so the crystal may be unstable against one.", "The hull is built from a list of measured and predicted phases of these elements, in the same method. Most of those were relaxed by a learned potential and then loosely by DFT, which in a few left the potential's cell as it was.", "In our tests the cohesive energies of 22 transition metals missed by 0.4 eV per atom on average, and a compound carries its elements' errors in proportion.", "A label such as O1 counts that element's sites, in the structure's order.", "A crystal with this formula and space group has been made, but this one began from another, predicted structure, and needn't have the same arrangement of atoms.", "The formation energy is relative to hcp Mg, bcc V and O₂ molecules.", "In our tests on thirteen oxides of pentavalent V, the gap in r²SCAN was from 13% narrower than the measured one to 30% wider, and more often wider."], "structure": {"cell": {"a": 9.733, "b": 3.46, "c": 6.996, "beta": 98.61}, "sites": [["Mg", "2a", 0, 0, 0], ["V", "4i", 0.2523, 0, 0.6903], ["O", "4i", 0.1035, 0, 0.7694], ["O", "4i", 0.2217, 0, 0.392], ["O", "4i", 0.3791, 0, 0.8815]], "relaxed_in": "r²SCAN", "before_relaxation": {"source": "a calculated one from the Alexandria database", "space_group": "C2/m", "cell": {"a": 9.931, "b": 3.582, "c": 7.032, "beta": 100.64}, "sites": [["Mg", "2a", 0, 0, 0], ["V", "4i", 0.2466, 0, 0.6869], ["O", "4i", 0.1013, 0, 0.7731], ["O", "4i", 0.2379, 0, 0.3928], ["O", "4i", 0.3814, 0, 0.8768]]}}, "values": {"formation_energy_eV_per_atom": -2.657, "energy_above_hull_meV_per_atom": 19, "cohesive_energy_eV_per_atom": 5.78, "band_gap_eV": 2.97, "gap_is_direct": false, "least_direct_gap_eV": 3.12, "density_g_per_cm3": 3.17, "volume_Å3_per_atom": 12.94, "magnetic_order": "none", "dimensions_of_bonding": 3, "is_polar": false, "nearest_neighbours_Å": {"V–O": 1.63, "Mg–O": 2.03}, "neighbours": {"Mg": "6 O (2 at 2.03 and 4 at 2.18 Å) [MgO₆ octahedron, angles 75 to 105°]", "V": "5 O at 1.63 to 2.06 Å [distorted VO₅ square pyramid]", "O1": "1 V at 1.63 Å and 1 Mg at 2.03 Å", "O2": "3 V (2 at 1.85 and 1 at 2.06 Å)", "O3": "1 V at 1.68 Å and 2 Mg at 2.18 Å"}, "shortest_distances_of_other_pairs_Å": {"V–V": 3.17, "Mg–V": 3.45, "Mg–Mg": 3.46}, "lowest_mixture_of_other_formulas": [{"formula": "Mg2V2O7", "space_group": "P2_1/c", "share_of_atoms": 0.611, "formation_energy_eV_per_atom": -2.782, "structure_is_from": "the Materials Project"}, {"formula": "V2O5", "space_group": "P4/n", "share_of_atoms": 0.389, "formation_energy_eV_per_atom": -2.478, "structure_is_from": "our own calculations"}], "energy_above_that_mixture_meV_per_atom": 7}, "measured": ["Measured: formation enthalpy -526.19 kcal/mol, or -2.5353 eV/atom (298 K).", "Measured: formation enthalpy -526.19 kcal/mol (298 K).", "Measured: formation enthalpy -2208.3 kJ/mol, or -2.5431 eV/atom (298 K).", "Measured: volume 11.28 Å³/atom (diffraction)."], "notes_on_the_results": {"notes": ["Through its 6 O, Mg shares edges with 2 Mg, and corners with 6 V. Through its 5 O, V shares edges with 2 V, and corners with 3 Mg and 2 V (V–O–V 138°).", "The crystal lies 19 meV per atom above another structure of this formula, one built by analogy with a form of NiV₂O₆, in space group C2/c. That structure has a formation energy of −2.676 eV per atom and 13.5 Å³ per atom, and is listed with 18 atoms in its primitive cell. On its own mesh of k-points, that structure's gap is 3.2 eV in r²SCAN.", "The V₂O₅ in the mixture lies 12 meV per atom below a measured form, which is in space group Pmmn (COD 2020756).", "Another structure of this formula, a measured one (COD 1522587) in space group C2/m too but 13% smaller in volume, lies 6 meV per atom below the crystal.", "No moments survive from a start with parallel spins.", "The band gap is indirect, from the zone-boundary point k = (0, 0, 0.5) to the zone-boundary point k = (0.5, 0.5, 0). The least direct gap lies at the zone-boundary point k = (0.5, 0.5, 0). Here k is in the reciprocal axes of the conventional cell."]}, "run_times": {"relaxation_and_ground_state": ["The learned potential PET-OMat, first guess at the structure, which DFT may not use (9 atoms): 11 s on 4 vCPUs (AMD EPYC).", "r²SCAN single point, 2 runs (9 atoms): 8 s (80 k-points, spin-polarised) and 11 s (384 k-points) on 4 vCPUs (AMD EPYC).", "r²SCAN relaxation (9 atoms, 80 k-points, 7 steps): 13 s on 4 vCPUs (AMD EPYC).", "r²SCAN single point with band energies, 3 runs (9 atoms, 80 k-points): from 7 s (bands at 23 k-points) to 13 s (bands at 154 k-points) on 4 vCPUs (AMD EPYC), summing to 27 s.", "Together these used 4.7 vCPU-minutes."]}}